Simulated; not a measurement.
{"formula": "CdSn2F6·6H2O", "space_group": "P-1", "property": "refractive index and optical absorption", "method": {"name": "r²SCAN+rVV10 by independent particles, moved to HSE06's gap, without excitons, local fields, phonons or spin–orbit coupling", "program": "dft", "known_error": "In our tests on three crystals of molecules or rare-gas atoms the refractive index was 6 to 9% too high, partly because their relaxed cells are denser than the measured ones."}, "notes": ["The onsets rest on HSE06's gap, which is too narrow in such crystals, and leave out excitons, which lower a real edge and so take back much of that error, or reverse it. In our two tests, that gap lay 0.3 and 0.4 eV above the measured edge of absorption.", "Coordinates of k are in the reciprocal axes of the conventional cell.", "The remaining notes are on the crystal's structure and ground state.", "In a crystal of molecules, the gap in r²SCAN+rVV10 was typically 35 to 45% narrower than by G₀W₀ in our tests."], "values": {"refractive_index_at_long_wavelengths": 1.58, "electronic_permittivity": 2.48, "refractive_index_at_589_nm": 1.6, "refractive_index_at_589_nm_by_polarisation": {"at 27° from c": 1.59, "at 48° from b": 1.6, "at 44° from a": 1.61}, "birefringence_at_long_wavelengths": 0.023, "birefringence_at_589_nm": 0.029, "abbe_number": 35, "onset_of_direct_absorption_at_1_per_μm_eV": 5.48, "onset_above_band_gap_eV": 0.18, "onset_of_direct_absorption_at_10_per_μm_eV": 5.88, "direct_absorption_at_589_nm_per_μm": 0, "efficiency_of_an_ideal_solar_cell_0.5_μm_thick_by_direct_absorption_percent": 0.0}, "structure": {"cell": {"a": 6.562, "b": 7.064, "c": 7.031, "alpha": 78.27, "beta": 80.32, "gamma": 69.72}, "sites": [["Cd", "1a", 0, 0, 0], ["Sn", "2i", 0.3437, 0.3284, 0.3815], ["O", "2i", 0.1855, 0.8295, 0.2629], ["O", "2i", 0.2208, 0.7404, 0.8233], ["O", "2i", 0.2242, 0.1859, 0.8744], ["H", "2i", 0.0933, 0.7938, 0.3803], ["H", "2i", 0.1297, 0.7149, 0.7399], ["H", "2i", 0.2578, 0.264, 0.9586], ["H", "2i", 0.2583, 0.6181, 0.9243], ["H", "2i", 0.2671, 0.9076, 0.2988], ["H", "2i", 0.3632, 0.0994, 0.8163], ["F", "2i", 0.0301, 0.3004, 0.4165], ["F", "2i", 0.2993, 0.4131, 0.0884], ["F", "2i", 0.4298, 0.0341, 0.3157]], "relaxed_in": "r²SCAN+rVV10", "starting_structure": "a calculated one from the Materials Project"}, "ground_state": {"method": "r²SCAN+rVV10", "program": "dft", "energy_above_hull_meV_per_atom": 0, "magnetic_order": "none"}, "notes_on_the_results": {"notes": ["Every transition is moved up by 0.84 eV, which makes the least direct gap 5.33 eV, as in HSE06. The band gap in HSE06 is 5.31 eV, and without phonons nothing is absorbed between the two.", "The transition across r²SCAN+rVV10's least direct gap, at the zone-boundary point k = (0, 0, 0.5), is forbidden or nearly so: its Kane energy 2|p|²/m is under 0.01 eV. The first transition at that point whose mean Kane energy is 1 eV or more lies 0.67 eV higher.", "Some polarisation reaches 1 per μm at 5.44 eV, and at 5.54 eV all of them do, a spread of 0.10 eV. The first polarisation lies at 34° from b and the last at 17° from c, 61° apart.", "Up to 12 eV, the mean ε₂, smoothed by 0.1 eV, has peaks of 2.8 at 6.5 eV, 2.2 at 7.7 eV and 1.4 at 10.5 eV."]}, "run_times": {"this_property": ["HSE06 single point with band energies (27 atoms, 3×3×3 k-mesh, bands at 10 k-points): 26 s on 16 vCPUs (AMD EPYC).", "r²SCAN+rVV10 single point with independent-particle optics (27 atoms, 64 k-points, 139 bands, k·p interpolation between the k-points): 31 s on 16 vCPUs (AMD EPYC).", "r²SCAN+rVV10 single point with independent-particle optics (27 atoms, 64 k-points, 1 k-point for the optics, 43 empty bands): 16 s on 16 vCPUs (AMD EPYC).", "Together these used 19 vCPU-minutes."]}}